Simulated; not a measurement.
{"film": "amorphous In–Ga oxide (In:Ga = 1:2)", "defect": "one F in place of an O", "series": "F atoms in place of O in amorphous In–Ga oxide (In:Ga = 1:2), from site to site", "method": "Plane-wave PAW DFT in our DFT code, at the one k-point (¼, ¼, ¼) and at the film's own fixed lattice. r²SCAN found the structures, with the middle of a smooth cutoff at 330 eV in the searches and then at 540 eV. HSE06, DD-PBE0 and HISS are single points at those structures, at 510 eV. DD-PBE0 has 1/ε∞ = 0.284 of exact exchange, by the film's calculated ε∞, and HISS is a double range-separated hybrid. An even number of electrons was relaxed without spin, and then tested for a lower magnetic state in r²SCAN, but not in the hybrids. \"HSE06, relaxed\" is no single point, but has each structure converged again in HSE06. At each charge DFT relaxed starting structures about the site. Where a first round of those gave a form of the wanted sort, with an even number of electrons, a learned potential proposed more. The lowest form of that sort was taken, which needn't be the lowest in the cell. Where hops were searched, it then settled, step by step, into any lower minimum that it reaches with its charge kept, either over less than 0.2 eV or, if that minimum is no hop away, by a way no higher than its lowest hop. The film wasn't annealed about it. At +1 it's the ion F⁻ at the chosen O's site, or within 2.5 Å of it. At −1, r²SCAN searched for a form that traps two further electrons on metals, of which one lies within 4.2 Å of that site or of the ion. Where there is none, or the level (+1/−1) lies over the conduction edge, it's a shallow donor as far as this search shows, and any such trap is at most metastable. Its starts had the ion at or beside its site, so that form and level are for an ion that has had no time to diffuse away. Parting into a neutral vacancy and a distant ion is often lower, and is estimated apart, where both were calculated. That adds the vacancy's formation energy to that of the added ion that is its cell's lowest in r²SCAN, with no interaction or barrier. Charge 0 wasn't searched, since all three traps of one electron that we tested gave it to the band in a larger cell. A hop moves the defect by over 1.5 Å, or changes which anions are bonded to each other. It keeps its charge all the way, and in r²SCAN has a barrier back of at least 0.15 eV. Ways on which the charge leaves for a band weren't aimed at, and don't count. A move of under 2.5 Å counts only if the ion both loses a metal and gains one. Changing places with an O was hardly searched. A hop may only cross the void that it's in, and leaving that can take several times as much, so the lowest doesn't show how mobile it is. Its hops were aimed at places between the film's atoms. Most leave its own site vacant, though an O may move in. Those by way of a second vacancy, which may be far lower, weren't searched. A hop's barrier is r²SCAN's highest saddle over the start, with no zero-point energy or correction for images. Where it has several, those within 0.1 eV of that one were tested too, and some lower ones, as where its prefactor is large. Its rate adds the waiting time over any of them that lengthens the wait by a quarter or more in some method. An untested one may still be the slowest. A rate is along that one way, and counts no time in any minimum but the start. A hop's end may fall further. A single hop may be undone, so these aren't the activation energies of diffusion. Climbing-image nudged elastic bands (NEBs) ran towards the likeliest neighbouring minima. A saddle was sought at each hump, and any that converged was relaxed down both sides, until saddles, or NEBs with no hump, joined the two ends, or a few rounds had run. The lowest hops found are given, with each sort of end in turn. Rates are from harmonic transition-state theory with quantum modes and no thermal expansion, times Skodje and Truhlar's tunnelling factor for a parabolic barrier. A prefactor is one saddle's rate divided by exp(−barrier/kT), so it includes the zero-point energy, which the barrier leaves out. Every method's rate has r²SCAN's prefactor, in which any other mode within 15 cm⁻¹ of zero counts as 15. The modes are the whole cell's, at the lower cutoff. Structures and charges are r²SCAN's. A way that was still unjoined after a few rounds of NEBs was dropped, unless those put it under every joined hop, in which case more were run. In, Ga and Zn count as bonded to O, F or N within 2.65, 2.35 and 2.5 Å, and to Cl within 0.35 more. Two anions are bonded within 2.1 Å, or 2.3 with Cl. A metal's count of O leaves out an added O₂. Its bond to O is broken or made if it passes that length by 0.15 Å on both sides.", "film's_making": "The film is modelled by 8 cubic, periodic and stoichiometric cells of 180 atoms, with no surface and no hydrogen of their own. A learned potential cooled each from a melt, at 10 K/ps from 1,900 to 700 K, at no pressure. r²SCAN relaxed the cells to zero pressure, though a cube keeps a shear stress of about 1 GPa, and aged them: it put a vacancy (neutral, and +2) or a proton at each O, or a hydride beside each metal atom, relaxed, undid that and relaxed again, and kept any form that was over 0.04 eV lower with no O–O or metal–metal bond. A wider search can still find lower ones. A sputtered or ALD film isn't made so, and its structure may differ.", "known_errors": "At 14 sites of seven such defects in two compositions, r²SCAN's search was repeated with about twice the starts and paths. Two, of F and Cl in an O's place, found lower starts and hadn't ended. Of the others' 14 lowest barriers, eight stayed within 0.05 eV, and six fell, by 3 to 23%, so a lower hop is often missed. Converged again in cells four times as large, in r²SCAN at the lower cutoff, 13 barriers moved by 0.06 eV (root mean square; 4% of their mean), and one of them by about 20%. Another, which moves 26 atoms, didn't converge there. At the same structures, 94 r²SCAN barriers, none of them O₂'s, differed in VASP by 0.05 eV (root mean square; 4% of their mean), and the oxide ion's by 9%. Against the RPA at the same structures, 131 barriers of F, Cl, N₂ and the oxide ion differed by 8% in r²SCAN, 4% in HSE06, 5% in DD-PBE0 and 14% in HISS (root mean squares, over their mean of 1.3 eV). These defects' prefactors weren't tested, and nor was the harmonic approximation.", "lab_check": "We know of no measured barrier or rate that is surely this defect's, so these values are unchecked.", "cell": {"atoms": "In24 Ga48 O108", "side_Å": 13.04, "film's_density_g/cm³": 5.82}, "site": "cell 5, site 87 (In2Ga2), an O that was chosen at random, apart from its cell's others", "charges": [{"charge": "+1", "start": {"it_is": "a fluoride ion", "its_anions": [{"atom": "F", "its_metals_(and_how_many_O_each_has)": "Ga at 2.08 Å (4 O), In at 2.23 Å (4 O), In at 2.26 Å (5 O)", "Bader_charge_e": -0.8}]}, "search": "108 relaxations at neighbouring places, 84 NEBs and 94 saddles, some of which may be the same", "hops": [{"hop": "F moves to another place", "its_move_Å": 2.63, "its_metals": {"kept": "In", "lost": "InGa", "gained": "InGa"}, "from_its_site_at_the_start_and_the_end_Å": [2.8, 2.7], "an_O_ends_within_1_Å_of_where_it_was": false, "saddles_on_the_way": 1, "film's_change": {"furthest_move": "F by 2.63 Å", "move_over_0.5_Å": "1 F, 3 O and 1 Ga", "bonds_broken": "2 In–O and 1 Ga–O", "bonds_made": "1 In–O and 1 Ga–O"}, "saddle": {"its_unstable_mode_moves_most": "F", "its_anions": [{"atom": "F", "its_metals_(and_how_many_O_each_has)": "In at 2.05 Å (4 O), In at 2.28 Å (5 O)", "Bader_charge_e": -0.79}], "atoms_within_3.5_Å_of_the_moving_F_xyz": "F 0.00 0.00 0.00; In -0.35 0.95 -1.79; In 1.67 1.12 1.07; O 0.78 -0.58 2.13; O 0.49 2.41 -0.27; O -2.22 0.11 -1.50; O 0.65 -2.62 -0.71; O 0.46 -0.65 -2.77; Ga -2.97 0.44 0.14; In -1.14 -0.22 2.95; In 1.31 -2.56 1.34; O 3.20 0.02 0.24; O -2.39 2.16 0.48; Ga 1.67 -1.91 -2.16; Ga -0.88 3.21 0.72; O -2.90 -0.46 1.73", "imaginary_wavenumber_cm⁻¹": 81}, "end": {"it_is": "a fluoride ion", "its_anions": [{"atom": "F", "its_metals_(and_how_many_O_each_has)": "In at 2.12 Å (4 O), Ga at 2.14 Å (5 O), In at 2.35 Å (5 O)", "Bader_charge_e": -0.8}]}, "end_over_the_start_eV": {"r²SCAN": -0.02, "HSE06": -0.07, "DD-PBE0": -0.09, "HISS": -0.15, "HSE06, relaxed": -0.04}, "barrier_eV": {"r²SCAN": 0.55, "HSE06": 0.48, "DD-PBE0": 0.46, "HISS": 0.34, "HSE06, relaxed": 0.51}, "barrier's_range_across_methods": {"eV": 0.21, "percent_of_their_mean": 44}, "zero-point_change_eV": 0.03, "rates": {"100 °C": {"prefactor_THz": 0.55, "log10_of_the_rate_per_second": {"r²SCAN": 4.3, "HSE06": 5.3, "DD-PBE0": 5.5, "HISS": 7.1, "HSE06, relaxed": 4.8}, "range_in_decades": 2.8}, "250 °C": {"prefactor_THz": 0.68, "log10_of_the_rate_per_second": {"r²SCAN": 6.5, "HSE06": 7.2, "DD-PBE0": 7.4, "HISS": 8.5, "HSE06, relaxed": 6.9}, "range_in_decades": 2.0}, "400 °C": {"prefactor_THz": 0.74, "log10_of_the_rate_per_second": {"r²SCAN": 7.7, "HSE06": 8.3, "DD-PBE0": 8.4, "HISS": 9.3, "HSE06, relaxed": 8.0}, "range_in_decades": 1.5}}}], "barriers_of_the_other_hops_that_were_found,_in_r²SCAN_at_the_lower_cutoff_eV": [1.24, 1.34, 1.51, 1.65, 1.93, 2.11, 2.36], "notes": ["While its hops were searched, it settled 0.64 eV under the first search's lowest form, in r²SCAN, and they start from there.", "r²SCAN's search also met a minimum 0.46 eV under the start, with the defect 4.8 Å away and 8 of the atoms moved by over 0.5 Å."]}], "note_on_the_runs": "A run of rough relaxations has up to four, with the time of all and the steps of the longest.", "run_times": ["rough r²SCAN relaxations of a search, in our DFT code, 30 runs (180 atoms): 255 to 1,858 s each on 4 vCPUs (AMD EPYC, AMD EPYC 9755, Intel Xeon).", "rough r²SCAN bands, with their saddles and descents, in our DFT code, 84 runs (180 atoms): 289 to 10,476 s each on 4 vCPUs (AMD EPYC, AMD EPYC 9755, Intel Xeon).", "r²SCAN saddle search and single point, in our DFT code (180 atoms): 433 s on 8 vCPUs (Intel Xeon).", "single points in HSE06, DD-PBE0, HISS, with the search for lower states, in our DFT code, 2 runs (180 atoms): 42 to 47 s each on one H100.", "HSE06 saddle search and single point, in our DFT code (180 atoms): 44 s on one H100.", "r²SCAN relaxation and single point, in our DFT code (180 atoms): 493 s on 8 vCPUs (Intel Xeon).", "HSE06 relaxation and single point, in our DFT code (180 atoms): 24 s on one H100.", "the whole cell's rough r²SCAN force constants, by finite differences, in our DFT code, 2 runs (180 atoms): 249 to 255 s each on one H100."]}